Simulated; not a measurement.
{"formula": "Rb2VCl4F", "space_group": "P4/mmm", "property": "magnetic ordering temperature, exchange couplings and magnons", "method": {"name": "r²SCAN+U+rVV10 (U = 1 eV on V) fit to collinear orders' energies, with a classical Monte Carlo", "program": "The DFT code and UppASD 6.0.2", "known_error": "On oxides and fluorides with a U it was mostly too low, and came within a quarter of the measured ordering temperature for 7 of 9 in our first test but only 1 of 11 in a second, where it gave 0.1 to 2 times the measured one, and it was far too high for a ferromagnetic iodide."}, "notes": ["The couplings are from the energies of collinear orders, with the relaxed crystal held. 18 runs were made, in cells of up to 32 atoms. The k-meshes have 48 to 125 points.", "The magnons are from linear spin-wave theory without anisotropy.", "The Curie–Weiss temperature is much rougher than an ordering temperature, and can have the wrong sign where couplings compete.", "A coupling's neighbours are the number of such pairs that an atom of its first site has, on average.", "With the same couplings, quantum spins S would have mean-field and Curie–Weiss temperatures (S + 1)/S times as large as these classical ones.", "With a U the couplings and magnons may still be too strong. Classical spins order too low, which can hide that in the temperature.", "The remaining notes are on the crystal's structure and ground state.", "In our tests on five chlorides and bromides, the gap in r²SCAN with a U was up to 1.5 eV too narrow. We have tested no fluoride, whose gap may be several eV too narrow.", "r²SCAN+U+rVV10 can choose the wrong magnetic order, or give one to a crystal that really has none."], "caution": "Some of these results are doubtful; see the notes after them.", "values": {"neel_temperature_K": 7.0, "mean_field_temperature_K": 29, "curie_weiss_temperature_K": -29, "model_keeps_the_order": true, "magnon_bandwidth_meV": 7.6, "fastest_magnon_speed_km_per_s": 4.5, "slowest_magnon_speed_km_per_s": 0.85, "mean_spins_with_what_they_induce_μB": {"V": 2.0}, "chief_couplings": [{"pair": "V–V", "distance_Å": 3.97, "neighbours": 2, "spins": "opposed", "J_meV": -3.67}, {"pair": "V–V", "distance_Å": 7.42, "neighbours": 2, "spins": "opposed", "J_meV": -0.09}, {"pair": "V–V", "distance_Å": 7.42, "neighbours": 2, "spins": "opposed", "J_meV": -0.04}]}, "structure": {"cell": {"a": 7.422, "c": 3.971}, "sites": [["Rb", "2e", 0, 0.5, 0.5], ["V", "1a", 0, 0, 0], ["Cl", "4j", 0.2276, 0.2276, 0], ["F", "1b", 0, 0, 0.5]], "relaxed_in": "r²SCAN+U+rVV10 (U = 1 eV on V)", "starting_structure": "a calculated one, made by putting other elements into a structure from the Materials Project or the Crystallography Open Database and relaxing it with the learned potential PET-OMat"}, "ground_state": {"method": "r²SCAN+U+rVV10", "program": "dft", "energy_above_hull_meV_per_atom": 1, "magnetic_order": "antiferromagnetic"}, "notes_on_the_results": {"notes": ["They are fitted to E = −Σ J e·e over pairs of unit vectors, so a positive J favours parallel spins. There are 4 couplings, out to 7.9 Å, which take in those of longer bonds. Of the couplings, 1 is too small to tell from none, and taken as none. The fit misses the energies by 0.01 meV per spin, where those energies span 7.6 meV per spin. Its orbitals' filling has less symmetry than its atoms, so pairs that only the atoms' symmetry relates have couplings of their own, and the spins' order is given its best orientation to the orbitals. The model keeps that filling at every temperature.", "All of one atom's couplings add up to: V +7.59 meV. In such a sum each counts as positive where it favours this order. In the model, parallel spins lie 7.6 meV per spin above this order, with the structure held.", "In the model this order is stable against every small turn, so no spiral, canting or other order lies lower.", "In one direction its order has next to no stiffness, since its layers or chains are hardly coupled or since couplings cancel, and a lone layer or chain of such spins never quite orders. So the Monte Carlo's figure is only an estimate: the temperature at which the order spreads across the finite sample that was simulated, or across one of its layers. Whether and where the real crystal orders would depend on its anisotropy and on quantum fluctuations, which are left out."]}, "run_times": {"this_property": ["r²SCAN+U+rVV10 single point, 18 runs (spin-polarised): from 13 s (16 atoms, 5×5×5 k-mesh) to 2.3 min (32 atoms, 48 k-points) on 16 vCPUs (Intel Xeon), summing to 16 min.", "UppASD, classical Heisenberg Monte Carlo temperature scan with the model's ground state and spin waves (2 spins and 6 couplings per cell, supercells of some thousands of spins): 18 s on 16 vCPUs (AMD EPYC).", "Together these used 4.5 vCPU-hours."]}}